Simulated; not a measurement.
{"formula": "BaSbF", "space_group": "P2_1/m", "property": "orbital make-up of the electronic states", "method": {"name": "r²SCAN+rVV10, with Löwdin's projections of the states", "program": "our DFT code", "known_error": "In our tests on 61 crystals, our DFT code and VASP agreed within 0.05 eV on a centre and 1 point on a share nine times in ten, but another choice of orbitals often changes a share by 10 to 60% of itself, and typically moves a centre by 0.1 eV, or by 0.3 for an early metal's d and 0.7 for a metal's p."}, "notes": ["Our DFT code projects the states on free atoms' orbitals, made orthogonal by Löwdin's method, and our own script averages over energy, so counts and shares are approximate.", "A shell's centre is the mean energy of the middle 80% of its filled states, over all its element's atoms, and its marks are the means around their 10% and 90% points. Its count includes its share of the bonds, so a formally empty shell has one too.", "What a shell has below the lowest energy that is counted, as in the 2s bands of N, O and F, is left out, so its count can be short.", "Energies are from the Fermi level, and states are counted down to −12 eV, or −17 for Ba 5p and Sb 5s. A shell may have gaps between its marks, so its centre is a mean and needn't be a level. Weight in a distant band can pull a mark far out, and the centre too.", "Densities of states are of both spins, and are converged to about 5%, except beside narrow peaks and in dips. Those at the Fermi level are averaged over about 0.1 eV, so beside a steep edge they take in its tail.", "The rest of the states lies in shells that aren't named, such as most elements' outer s, or in no orbital, as between the atoms. Most metals' empty p shells aren't projected on, so their neighbours' counts and shares take in part of that weight.", "The empty d shell of Ba is projected on for the shares, and not for the counts.", "The d shell of Ba is wide enough to take in part of the neighbours' states, so its weight at the Fermi level can be too high.", "These states are calculated without spin–orbit coupling, which would split Ba 5p and Sb 5p."], "caution": "The crystal's structure or ground state is in some doubt; see the notes after the results.", "values": {"filled_shells": {"Ba 5p": {"electrons_per_atom": 6.0, "centre_eV": -14.15, "lower_mark_eV": -14.3, "upper_mark_eV": -13.3}, "Sb 5s": {"electrons_per_atom": 1.8, "centre_eV": -9.17, "lower_mark_eV": -11.0, "upper_mark_eV": -5.4}, "Sb 5p": {"electrons_per_atom": 3.8, "centre_eV": -2.44, "lower_mark_eV": -5.6, "upper_mark_eV": -0.9}, "F 2p": {"electrons_per_atom": 5.7, "centre_eV": -6.82, "lower_mark_eV": -7.0, "upper_mark_eV": -6.5}}, "states_at_the_fermi_level_per_eV_per_atom": 0.087, "mean_states_per_eV_per_atom_in_ranges_from_the_fermi_level": {"−1.5 to 0 eV": 0.26, "−0.3 to 0 eV": 0.089, "0 to 0.3 eV": 0.063, "0 to 1.5 eV": 0.31}, "shares_at_the_fermi_level_percent": {"Sb 5p": 68, "Ba 5d": 20, "Sb 5s": 7, "F 2p": 2, "the rest": 4}, "states_at_the_fermi_level_per_eV_per_atom_of_its_element": {"Ba 5d": 0.051, "Sb 5s": 0.019, "Sb 5p": 0.18, "F 2p": 0.004}}, "structure": {"cell": {"a": 4.578, "b": 4.458, "c": 8.464, "beta": 92.25}, "sites": [["Ba", "2e", 0.2381, 0.25, 0.3301], ["Sb", "2e", 0.7118, 0.25, 0.0064], ["F", "2e", 0.7507, 0.25, 0.4998]], "relaxed_in": "r²SCAN+rVV10", "starting_structure": "a calculated one from the Alexandria database"}, "ground_state": {"method": "r²SCAN+rVV10", "program": "our DFT code", "energy_above_hull_meV_per_atom": 70, "magnetic_order": "none"}, "repeats": [{"of": "the analysis of the shells", "report": ["Our own script projected VASP's r²SCAN+rVV10 states of our DFT code's structure on free atoms' orbitals, made orthogonal by Löwdin's method, so counts and shares are approximate.", "Filled states per atom, of the shells that this analysis covers, with their centre, and in brackets their mean energies around the 10% and the 90% mark: Ba 5p, 6.0 electrons at −14.15 eV (−14.34 to −13.34); Sb 5s, 1.8 electrons at −9.17 eV (−10.98 to −5.34); Sb 5p, 3.8 electrons at −2.44 eV (−5.65 to −0.91); F 2p, 5.7 electrons at −6.82 eV (−7.04 to −6.52).", "Energies are from the Fermi level, and states are counted down to −12 eV, or −17 for Ba 5p and Sb 5s. A shell may have gaps between its marks, and a little weight in a distant band can pull either one far out."]}, {"of": "the analysis of the Fermi level", "report": ["Our own script projected VASP's r²SCAN+rVV10 states of our DFT code's structure on free atoms' orbitals, made orthogonal by Löwdin's method, so counts and shares are approximate.", "States at the Fermi level, per eV and per atom of each element: Ba 5d 0.051, Sb 5s 0.019, Sb 5p 0.174 and F 2p 0.004. So the states there are 19% Ba 5d, 7% Sb 5s, 67% Sb 5p, 2% F 2p and 5% in other orbitals. The d shell of Ba is wide enough to take in part of its neighbours' states, so its share can be too high.", "All the states, of both spins, per eV and atom: 0.087 at the Fermi level. Below it they average 0.088 over 0.3 eV and 0.260 over 1.5 eV, and above it 0.062 and 0.312.", "Within 1.5 eV of the Fermi level, and averaged over about 0.1 eV, that density is highest (0.77) at +1.45 eV. It is lowest (0.056) at +0.05 eV."]}], "notes_on_the_results": {"notes": ["Within 1.5 eV of the Fermi level the density of states, per eV and atom and averaged over about 0.1 eV, is highest (0.77) at +1.45 eV. Within 1.5 eV of the Fermi level it is lowest (0.057) at +0.05 eV.", "The remaining notes are on the crystal's structure and ground state.", "The ground state's bands, in r²SCAN+rVV10, touch or overlap only slightly, and that functional can close a real gap."]}, "run_times": {"this_property": ["Our DFT code, r²SCAN+rVV10 single point with density of states, 2 runs (6 atoms, 320 k-points, 1,680-point k-mesh for the density of states): 35 to 44 s each on 16 vCPUs (Intel Xeon).", "Of these, the runs added for the analysis of the shells (methods run: r²SCAN+rVV10) used 9.3 vCPU-minutes.", "Of these, the runs added for the analysis of the Fermi level (methods run: r²SCAN+rVV10) used 12 vCPU-minutes.", "A calculation may also rest on runs that weren't added for it."]}}